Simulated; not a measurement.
{"property": "capture of carriers at a defect's level", "host": "bixbyite Y₂O₃", "formula": "Y2O3", "space_group": "Ia-3", "defect": "Ti on a site of Y", "symbol": "Ti_Y", "level": "(0/-1)", "lies_on": "site 1 of Y's 2 kinds (6 O at a mean 2.28 Å in the crystal)", "series": ["Capture at the levels of Ti_Y in bixbyite Y₂O₃", "Capture at the (0/-1) level of Ti_Y in bixbyite Y₂O₃, alone and with a neighbouring defect", "Capture at the (0/-1) level of defects on a site of Y in bixbyite Y₂O₃", "Capture at the (0/-1) level of Ti on a cation's site, in several hosts"], "method": "Every value is calculated by DFT, and not measured, in our plane-wave PAW DFT code. Each is under its method's name: the screened hybrid HSE06; DD-r²SCAN, which is r²SCAN with a share of 1/ε∞ = 0.267 of unscreened exact exchange; the middle-range hybrid HISS; or plain r²SCAN, whose gap is too narrow. The cell has 160 sites, on r²SCAN's lattice, with one mean-value k-point and smooth cutoffs centred on 510 eV (HSE06 and HISS) and 540 eV (DD-r²SCAN and r²SCAN). Each charge's start came from a search of many sites, shapes and spins in r²SCAN and HSE06. HSE06 relaxed those starts. To find two states that a downhill path joins, one charge's structure is then given the other charge and relaxed. Each method relaxed both states at those spins, and followed each along the line through the minima, with closed shells kept unpolarised. Lower electronic states were searched for at both minima's structures, and not at the other points. The points take a looser SCF tolerance than the default, which moved a test's energy by under 0.2 meV. Where the carrier leaves its orbital on the defect, the difference of the two curves is extended as a straight line. Levels have Kumagai and Oba's correction (Phys. Rev. B 89, 195205), and count from that method's own band edges. The ions beyond the cell are added, as a second vibration that a point charge displaces, to the relaxation energies, Huang–Rhys factors, light, barriers and cross-sections. Cross-sections follow Alkauskas, Yan and Van de Walle (Phys. Rev. B 90, 075202), on each method's anharmonic curves. All take HSE06's electron–phonon coupling with the bands within 26 meV of the edge, uncorrected for the cell's charge, and a point charge's Sommerfeld factor at HSE06's harmonic mean mass. That analysis is by our own code. There is no spin–orbit coupling, dispersion term, vibrational entropy or narrowing of the gap by vibrations.", "lab_check": {"result": "This kind missed most of the marks that were set before it was compared with measurements. Only its levels passed. The figures are HSE06's, mostly for Si, Ge and GaN, and no gate oxide or silicon nitride was checked.", "levels": "Passed in HSE06 and DD-r²SCAN, and missed in the other two. 55 of 57 were found, and missed by 0.13 eV on average (10% of the gap), and by up to 0.67. DD-r²SCAN's missed by 0.13, HISS's by 0.18 and r²SCAN's by 0.28. Differences within a host missed by 0.14 eV, which is 90% of their mean size, though those over 0.2 eV had the right sign in 93% of pairs. The only three in oxides (Ga₂O₃ and ZnO) were all about 0.4 eV too shallow (34 to 71% of their depth). HSE06's gaps of GaN and AlN are 8% too narrow, and the other hybrids' 5 to 16% too wide. Oxides' gaps may be further off.", "relaxation_energies": "Missed. 20 were too large by 0.17 eV on average (53% of the measured mean), as an offset and not a factor, and the other hybrids' were larger still. In GaN about 0.07 eV of that comes from how the measured ones are defined. Changes within a host were good to 28%, and those over 0.1 eV had the right sign in 96% of pairs. Ten phonon energies were 37% too low, largely as they leave out the ions beyond the cell.", "light": "Missed. All 16 energies were too low, by 0.45 eV on average (17%; DD-r²SCAN's missed by 12% and HISS's by 11%) and by up to 1.3 in ZnO, though changes over 0.2 eV within a host all had the right sign. Ten widths in GaN were within 11% on average, but their order was unreliable.", "cross_sections": "Missed badly. 30 of 44 got a value. The 16 that release under three times their relaxation energy were off by a median factor of 10, and by up to 10⁵. The other 14 were off by a median factor of about 6,000, and by up to 10¹⁰ or more, nearly all too low, as were all 7 at attractive centres.", "barriers": "Missed. The cross-sections' own had a value for only 11, which missed by 0.02 eV on average, or as much as their size. Of the 16 classical barriers on the curves, 8 were under 0.1 eV, and the rest were 0.12 to 2.3 eV. So a high barrier or a small cross-section here doesn't show that the real capture is slow."}, "known_error": "A random sample, of 69 levels of 25 defects, was repeated in HSE06 in a cell about twice as large, at one k-point. In gaps over 2 eV the levels moved by 0.3% of the gap on average, the relaxation energies by 1.5% of their mean and the barriers by 5% of theirs. In narrower gaps those were 1.3%, 7% and 27%, the last mostly in a few cases. Cross-sections typically moved under twofold, but at worst by over 10⁵ (in Ge). By the later, fuller set of those repeats, about one in nine distances between the minima, and one in seven Huang–Rhys factors, moved by 10% or more. Searching 26 crossings in all coordinates changed their barriers by about 20% of their mean, and lowered 5 by over 0.1 eV. In a small cell, VASP's HSE06 repeated 172 sums of the two relaxation energies to 0.3% of their mean in the wider gaps, and to 0.5% in the narrower. In one more it ended in another electronic state, and was 55% higher. A barrier that rests on an extended curve is rough. Searching 47 defects again, with three times the random moves, found a state that was over 0.1 eV lower at 5 of their 154 stable charges (3%), all in oxides.", "definitions": "Q is the mass-weighted distance along the straight line from the higher charge's minimum (x = 0) to the lower's (x = 1). A charge's relaxation energy is its energy at the other's structure above its own minimum. Its phonon energy is from the cell's curvature along Q about that minimum, and its Huang–Rhys factor counts the phonons in its relaxation. A barrier on the curves is the least classical energy at which the two states meet, with the carrier at its band's edge. Tunnelling or a crossing off the line can make a real activation energy far lower, and a repulsive centre's field adds to it. Marcus's is (released − λ)²/4λ, for the mean relaxation energy λ, where the two are within twofold. A capture is inverted if it releases more than the final charge's relaxation energy. Light's energies are vertical ones, between the level and that band's edge. They're given where they lie in the gap and both charges keep the carrier on the defect, and don't show that it glows. A width is at half height, for a Gaussian. It takes one vibration along the line for all those in the cell, and so is narrower than they would give wherever soft and stiff ones both take part. A cross-section is for direct capture by many phonons alone, into one final structure, and is the coefficient over √(3kT/m), with the density-of-states mass. It leaves out capture through excited or hydrogen-like states, other vibrations, Auger capture and light, so a real one can be far larger. The carrier is taken to be in its band, though many oxides trap holes by themselves. A host's atom between the sites, with an empty site beside it, has sometimes just swung aside by about 1 Å, with its bonds whole. A small v is a vacancy.", "notes_with_values_in_HSE06_unless_they_name_another_method": ["In this host HSE06 traps a hole with no defect, about 0.13 eV from its band's edge. So a defect binds one only by as much as its level is deeper than that.", "Some of these results are doubtful; see the notes after them."], "band_gap_eV": {"HSE06": 5.66, "DD-r²SCAN": 6.82, "HISS": 6.42, "r²SCAN": 4.67}, "level_above_valence_band_eV": {"HSE06": 5.24, "DD-r²SCAN": 5.86, "HISS": 5.75, "r²SCAN": 4.54}, "distance_between_the_minima_u½Å": {"HSE06": 1.69, "DD-r²SCAN": 1.77, "HISS": 1.79, "r²SCAN": 1.51}, "longest_move_of_an_atom_Å": {"HSE06": 0.16, "DD-r²SCAN": 0.16, "HISS": 0.16, "r²SCAN": 0.15}, "part_of_each_relaxation_energy_from_ions_beyond_the_cell_eV": 0.29, "states": [{"charge": 0, "net_spin_μB": 1, "structure_in_HSE06": "One Ti lies on a 6-fold site of Y, with 6 O at 2.14 to 2.15 Å.", "relaxation_energy_eV": {"HSE06": 1.27, "DD-r²SCAN": 1.38, "HISS": 1.42, "r²SCAN": 1.08}, "phonon_energy_meV": {"HSE06": 56, "DD-r²SCAN": 57, "HISS": 58, "r²SCAN": 56}, "Huang_Rhys_factor": {"HSE06": 21.0, "DD-r²SCAN": 23.0, "HISS": 24.0, "r²SCAN": 18.0}}, {"charge": -1, "net_spin_μB": 2, "structure_in_HSE06": "One Ti lies on a 6-fold site of Y, with 6 O at 2.28 to 2.30 Å.", "relaxation_is_a_rough_one_from_an_extended_curve_in": "HSE06 and r²SCAN", "relaxation_energy_eV": {"HSE06": 1.14, "DD-r²SCAN": 1.27, "HISS": 1.32, "r²SCAN": 0.87}, "phonon_energy_meV": {"HSE06": 49, "DD-r²SCAN": 49, "HISS": 50, "r²SCAN": 47}, "Huang_Rhys_factor": {"HSE06": 21.0, "DD-r²SCAN": 24.0, "HISS": 25.0, "r²SCAN": 16.0}}], "electron_capture": {"reaction": "Ti_Y(0) + e⁻ → Ti_Y(-1)", "centre": "neutral", "energy_released_eV": {"HSE06": 0.42, "DD-r²SCAN": 0.95, "HISS": 0.67, "r²SCAN": 0.13}, "barrier_rests_on_an_extended_curve_in": "r²SCAN", "barrier_on_the_curves_eV": {"DD-r²SCAN": 0.02, "HISS": 0.09}, "Marcus's_barrier_eV": {"HSE06": 0.13, "DD-r²SCAN": 0.03, "HISS": 0.09, "r²SCAN": 0.18}, "absorbed_light_that_frees_the_carrier_eV": {"HSE06": 1.69, "DD-r²SCAN": 2.33, "HISS": 2.09, "r²SCAN": 1.21}, "doubts_on_the_cross_section": "The coupling along the line is very weak, as it is where symmetry forbids it, so other vibrations, or a band just past the edge, may carry the capture.", "direct_multiphonon_cross_section_at_300_K_cm²": {"HSE06": 1.3e-19, "DD-r²SCAN": 5.5e-18, "HISS": 5.6e-19, "r²SCAN": 1.6e-20}, "its_range_among_the_hybrids_in_decades": 1.6, "in_HSE06": {"coupling_eV_per_u½Å": 0.0014, "coupling_taken_at": "Ti_Y(-1)", "Sommerfeld_factor_at_300_K": 1.0, "coefficient_at_300_K_cm³_per_s": 2.1e-12, "cross_section_cm²": {"150 K": 6.7e-20, "450 K": 2.5e-19}, "its_activation_energy_near_300_K_eV": 0.04}}, "hole_capture": {"reaction": "Ti_Y(-1) + h⁺ → Ti_Y(0)", "centre": "attractive", "energy_released_eV": {"HSE06": 5.24, "DD-r²SCAN": 5.86, "HISS": 5.75, "r²SCAN": 4.54}, "barrier_on_the_curves_eV": {"HSE06": "over 2.5", "DD-r²SCAN": "over 2.5", "HISS": "over 2.5", "r²SCAN": "over 2.5"}, "Marcus's_barrier_eV": {"HSE06": "over 2.5", "DD-r²SCAN": "over 2.5", "HISS": "over 2.5", "r²SCAN": "over 2.5"}, "emitted_light_eV": {"HSE06": 3.97, "DD-r²SCAN": 4.48, "HISS": 4.33, "r²SCAN": 3.46}, "its_width_at_0_K_eV": {"HSE06": 0.63, "DD-r²SCAN": 0.66, "HISS": 0.67, "r²SCAN": 0.6}, "doubts_on_the_cross_section": "In HSE06 the capture releases over three times its relaxation energy, where one vibration gives far too little, and other routes usually take over. An attractive centre often captures much faster through its hydrogen-like states.", "direct_multiphonon_cross_section_at_300_K_cm²": {"HSE06": "under 1e-24", "DD-r²SCAN": "under 1e-24", "HISS": "under 1e-24", "r²SCAN": "under 1e-24"}, "in_HSE06": {"coupling_eV_per_u½Å": 0.0045, "coupling_taken_at": "Ti_Y(-1)", "Sommerfeld_factor_at_300_K": 20.0}}, "agreement_between_methods": {"the_level_lies": {"in the gap's upper half": "HSE06, DD-r²SCAN, HISS and r²SCAN"}, "the_lower_barrier_on_the_curves_is": {"the electron's": "HSE06, DD-r²SCAN, HISS and r²SCAN"}, "the_electron's_capture_is": {"not inverted": "HSE06, DD-r²SCAN, HISS and r²SCAN"}, "the_hole's_capture_is": {"inverted": "HSE06, DD-r²SCAN, HISS and r²SCAN"}, "range_of_λ_among_the_hybrids_as_percent_of_its_mean": 13}, "atoms_in_HSE06": {"orbital_that_takes_the_carrier": "By Löwdin's projections at x = 0.5 and one k-point, which can make like atoms differ, it has 88% on Ti1 (mostly d), and 0% on the half of the atoms that is furthest from the defect.", "bonds_and_near_distances_that_change_most_Å_from_0_to_-1": ["O5–Ti1 2.148 → 2.299", "O6–Ti1 2.148 → 2.298", "O3–Ti1 2.145 → 2.284", "O4–Ti1 2.145 → 2.283", "O1–Ti1 2.143 → 2.282", "O2–Ti1 2.144 → 2.281"], "columns": "atom | place at x = 0, in Å from the defect's middle | move to x = 1, in Å | moments at x = 0 and 1, in μB | Bader charges likewise", "nearest_atoms": ["Ti1 | 0.00 0.00 0.00 | 0.00 0.00 0.00 | 0.89 1.67 | 2.08 1.60", "O1 | 1.32 -0.95 1.40 | 0.06 -0.10 0.09 | 0.01 0.03 | -1.47 -1.49", "O2 | -1.32 0.95 -1.40 | -0.06 0.10 -0.09 | 0.01 0.03 | -1.47 -1.49", "O3 | -0.95 1.40 1.32 | -0.10 0.09 0.06 | 0.01 0.03 | -1.47 -1.49", "O4 | 0.95 -1.40 -1.32 | 0.10 -0.09 -0.06 | 0.01 0.03 | -1.47 -1.49", "O5 | 1.40 1.32 -0.95 | 0.10 0.06 -0.11 | 0.01 0.02 | -1.47 -1.49", "O6 | -1.40 -1.32 0.95 | -0.10 -0.06 0.11 | 0.01 0.02 | -1.47 -1.49"]}, "curves_in_HSE06": {"columns": "x | Q in u½Å | the cell's energy in eV above its own minimum, of Ti_Y(0) | of Ti_Y(-1). Brackets mark a point that the curve leaves out, as one charge's electrons are changing their state there or before it, and a dash one that wasn't obtained.", "points": ["-1.43 | -2.42 | (2.459) | (3.227)", "-1.07 | -1.81 | 1.415 | (2.054)", "-0.72 | -1.22 | 0.615 | (1.273)", "-0.37 | -0.62 | 0.152 | (0.828)", "0.00 | 0.00 | 0.000 | (0.692)", "0.25 | 0.42 | 0.066 | 0.474", "0.50 | 0.84 | 0.257 | 0.210", "0.75 | 1.27 | 0.563 | 0.052", "1.00 | 1.69 | 0.974 | 0.000", "1.41 | 2.38 | 1.853 | 0.134", "1.87 | 3.16 | 3.112 | 0.587", "2.36 | 3.99 | 4.714 | 1.383", "2.90 | 4.90 | 6.720 | 2.578"]}, "host_crystal": {"primitive_cell_Å": ["5.3045 5.3045 5.3045", "5.3045 -5.3045 -5.3045", "-5.3045 5.3045 -5.3045"], "supercell_matrix": [[-1, 1, 0], [0, -1, 1], [1, 2, 1]], "nearest_image_Å": 15, "means_over_directions_in_r²SCAN": {"optical_permittivity": 3.75, "static_permittivity": 12.8, "mean_longitudinal_optical_phonon_meV": 74}, "masses_of_one_band_and_valley_in_HSE06": {"electron": {"density_of_states": 0.52, "harmonic_mean": 0.52}, "hole": {"density_of_states": 2.9, "harmonic_mean": 2.5}}}, "notes_on_the_results": {"notes_with_values_in_HSE06_unless_they_name_another_method": ["At the other charge's structure Ti_Y(-1) has a lower electronic state than the one whose values are given: by 0.07 eV in HISS (net spin 2 μB).", "When the lowest Ti_Y(0) was given an electron, it relaxed to a state 0.12 eV above the lowest Ti_Y(-1)."]}, "run_times": ["HSE06 relaxation and search for lower electronic states in our DFT code, 4 runs (160 atoms): 57 to 88 s each on one H100.", "HSE06 in our DFT code: both charges' relaxations, the points of both curves, and the searches for lower electronic states (160 atoms): 490 s on one H100.", "HSE06 relaxation of the perfect supercell, and band edges in the primitive cell, in our DFT code (160 atoms): 20 s on one H200.", "HSE06 electron–phonon couplings with the band edges in our DFT code (160 atoms): 251 s on one H100.", "DD-r²SCAN in our DFT code: both charges' relaxations, the points of both curves, and the searches for lower electronic states (160 atoms): 684 s on one H100.", "DD-r²SCAN relaxation of the perfect supercell, and band edges in the primitive cell, in our DFT code (160 atoms): 20 s on one H200.", "HISS in our DFT code: both charges' relaxations, the points of both curves, and the searches for lower electronic states (160 atoms): 697 s on one H100.", "HISS relaxation of the perfect supercell, and band edges in the primitive cell, in our DFT code (160 atoms): 37 s on one H200.", "r²SCAN in our DFT code: both charges' relaxations, the points of both curves, and the searches for lower electronic states (160 atoms): 2,852 s on 32 vCPUs (AMD EPYC 9755).", "r²SCAN relaxation of the perfect supercell, and band edges in the primitive cell, in our DFT code (160 atoms): 18 s on 32 vCPUs (AMD EPYC)."]}